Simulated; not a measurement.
{"formula": "CoMnPtO6", "space_group": "P-31c", "property": "electric field gradients and quadrupole couplings", "method": {"name": "r²SCAN+U (U = 2.3 eV on Co and 1.7 eV on Mn)", "program": "dft", "known_error": "In our tests on 74 crystals, none a known magnet or with a U, 83 quadrupole couplings lay typically 10% from the measured ones, but small ones can be far off, and in four salts with nearly degenerate d orbitals Fe's Mössbauer splittings were mostly 1.6 to 3 times too large."}, "notes": ["The gradients are for atoms at rest. Vzz is the tensor's principal value of largest size. A coupling is the size of eQVzz/h, for the isotope's tabulated quadrupole moment Q (Stone, IAEA, INDC(NDS)-0833, 2021).", "Spin–orbit coupling is left out, which can move the gradients at and beside Pt. In our tests it moved some heavy elements' by next to nothing, and Bi's in Bi₂Se₃ by over half.", "The gradients are those of the magnetic state, whose order, uneven filling of the orbitals or slight distortion can give a site a gradient or an asymmetry that the structure's symmetry forbids. Where it makes a site's atoms differ, the largest is given. An NQR line leaves out the hyperfine field of that order, which would split it.", "The remaining notes are on the crystal's structure and ground state.", "r²SCAN+U can choose the wrong magnetic order, or give one to a crystal that really has none."], "caution": "Some of these results are doubtful; see the notes after them.", "structure": {"cell": {"a": 4.864, "c": 8.283}, "sites": [["Co", "2c", "1/3", "2/3", 0.25], ["Mn", "2b", 0, 0, 0], ["Pt", "2d", "2/3", "1/3", 0.25], ["O", "12i", 0.0131, 0.344, 0.123]], "relaxed_in": "r²SCAN+U (U = 2.3 eV on Co and 1.7 eV on Mn)", "starting_structure": "a calculated one from the Alexandria database"}, "values": {"sites": {"Co": {"Vzz_1e21_V_per_m2": 0.2, "asymmetry": 0.0, "Vzz_axis": "along c", "isotope": "59Co", "quadrupole_coupling_size_MHz": 2.07, "highest_NQR_line_MHz": 0.444}, "Mn": {"Vzz_1e21_V_per_m2": 0.04, "asymmetry": 0.0, "isotope": "55Mn", "quadrupole_coupling_size_MHz": 0.327, "highest_NQR_line_MHz": 0.098}, "Pt": {"Vzz_1e21_V_per_m2": null}, "O": {"Vzz_1e21_V_per_m2": -10.9, "asymmetry": 0.61, "isotope": "17O", "quadrupole_coupling_size_MHz": 6.74, "highest_NQR_line_MHz": 1.9}}}, "ground_state": {"method": "r²SCAN+U", "program": "dft", "energy_above_hull_meV_per_atom": 134, "magnetic_order": "ferromagnetic"}, "notes_on_the_results": {"notes": ["In 10²¹ V/m², Vzz comes out as +8.31 (asymmetry 0.00) at Pt. That isn't given as a value, since it's what is left of large parts that cancel, on which our codes have disagreed.", "By Löwdin's projections, Co's d orbitals hold 7.24 electrons, and dxy + dx²−y² − (dxz + dyz)/2 − dz² is +0.02, with z along the axis of Vzz. These counts move charge from anions to cations, so they compare only between sites with like neighbours, and to about 0.03 electron. A positive imbalance makes Vzz more positive, but uneven p orbitals, which aren't counted, often outweigh it.", "At Mn and O, a coarser mesh of k-points may change the gradient by up to a quarter, or by 0.04 × 10²¹ V/m² where it is small.", "The remaining notes are on the crystal's structure and ground state.", "The electrons with a U may settle in several states, and this is the lowest that a search found in this cell.", "The crystal comes out as a metal with its U, which suits insulators: a U favours moments, and an order of charges or orbitals that would open a gap can be missed."]}, "run_times": {"this_property": ["r²SCAN+U single point with electric field gradients, 2 runs (18 atoms, spin-polarised): 33 s (600 k-points) and 67 s (1,296 k-points) on 16 vCPUs.", "r²SCAN+U single point (18 atoms, 600 k-points, spin-polarised): 32 s on 16 vCPUs (AMD EPYC).", "Together these used 35 vCPU-minutes."]}}